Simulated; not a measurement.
{"film": "amorphous In–Ga–Zn oxide (In:Ga:Zn = 4:2:3)", "defect": "an added O₂ molecule", "series": "O₂ molecules in amorphous In–Ga–Zn oxide (In:Ga:Zn = 4:2:3), from site to site", "method": "Plane-wave PAW DFT in our DFT code, at the one k-point (¼, ¼, ¼) and at the film's own fixed lattice. r²SCAN found the structures, with the middle of a smooth cutoff at 330 eV in the searches and then at 540 eV. HSE06, DD-PBE0 and HISS are single points at those structures, at 510 eV. DD-PBE0 has 1/ε∞ = 0.267 of exact exchange, by the film's calculated ε∞, and HISS is a double range-separated hybrid. An even number of electrons was relaxed without spin, and then tested for a lower magnetic state in r²SCAN, but not in the hybrids. \"HSE06, relaxed\" is no single point, but has each structure converged again in HSE06. At each charge DFT relaxed starting structures about the site. Where a first round of those gave a form of the wanted sort, with an even number of electrons, a learned potential proposed more. The lowest form of that sort was taken, which needn't be the lowest in the cell. Where hops were searched, it then settled, step by step, into any lower minimum that it reaches with its charge kept, either over less than 0.2 eV or, if that minimum is no hop away, by a way no higher than its lowest hop. The film wasn't annealed about it. The two added O stay bonded: as a molecule at 0, a superoxide at −1 and a peroxide at −2. Unlike other even forms, the molecule was relaxed with spin, as a triplet, and has to keep at least 1.4 of its spin of 2 on its own atoms. Two separate added O may lie lower, and so may the charge −4, as two oxide ions. The first starts lay within about 3.5 Å of the chosen O, and were followed wherever they relaxed to. No dispersion correction was added, which would lower a molecule's energy in the film. Its turning and rattling are treated as harmonic vibrations, which is crude in a wide void. A formation energy has the Fermi level at the same method's conduction edge, counts O from ½O₂ at rest, and has Kumagai and Oba's correction for a charge's images. A level (q/q′) is the Fermi level at which those charges' lowest forms tie. Unless they say otherwise, levels are counted from the same method's conduction edge in the perfect cell, with its atoms at rest, so a positive one is in the band. The valence edge is that cell's highest filled level, and a level under it means that the holes would rather be in the band. Two charges' forms may lie at different places, and what is calculated from both then includes the energy of that move. The edges are from a 2×2×2 mesh through Γ. Electrons that spread over more than a quarter of the atoms are the band's, and give no value. Atoms' charges and spins, lengths and harmonic wavenumbers are r²SCAN's, the last with all but the defect's own atoms held. A free energy adds the ideal gases, those atoms' modes and an O₂'s spin states, less the chosen O's three modes for each O of the film that those atoms include or replace, and no other change in the film's vibrations or edges. To see whether the glass itself had relaxed, each of r²SCAN's forms was undone and relaxed, which can miss a gain. A form one hop away wasn't, and may include one. It's the end of a hop that was recorded, and others may end lower. In, Ga and Zn count as bonded to O, F or N within 2.65, 2.35 and 2.5 Å, and to Cl within 0.35 more. Two anions are bonded within 2.1 Å, or 2.3 with Cl. A metal's count of O leaves out an added O₂. Its bond to O is broken or made if it passes that length by 0.15 Å on both sides. Coordinates are in Å from the middle of the defect's anions, or from the O that has most of a lone hole, as are a form's distances to the chosen site and to other forms. The film's change leaves out any atom that is added or taken out, with its bonds.", "film's_making": "The film is modelled by 6 cubic, periodic and stoichiometric cells of 168 atoms, with no surface and no hydrogen of their own. A learned potential cooled each from a melt, at 10 K/ps from 1,900 to 700 K, at no pressure. 2 more of this film's cells were dropped for beginning to crystallise. r²SCAN relaxed the cells to zero pressure, though a cube keeps a shear stress of about 1 GPa, and aged them: it put a vacancy (neutral, and +2) or a proton at each O, or a hydride beside each metal atom, relaxed, undid that and relaxed again, and kept any form that was over 0.04 eV lower with no O–O or metal–metal bond. A wider search can still find lower ones. A sputtered or ALD film isn't made so, and its structure may differ.", "known_errors": "At 30 sites of ten such defects in three compositions, r²SCAN's search was repeated with up to twice the starts and other random shakes. Of their 55 forms, 51 kept their energy within 0.05 eV. The other four differed by 0.3 to 0.5 eV (20 to 35% of r²SCAN's mean gap), two each way, so a search can miss a lower form. In cells four times as large, relaxed again in r²SCAN at the lower cutoff and with no new search, 55 formation energies moved by 0.13 eV, and 39 levels by 0.12 (root mean squares; both about 9% of that gap). Those of charged added O, of two holes and of two trapped electrons moved by up to 0.5. At the same structures, 16 r²SCAN levels differed in VASP by 0.04 eV, and 47 formation energies by 0.08 (root mean squares; 3 and 6% of that gap). From each method's conduction edge, 27 two-electron levels of added O, and of N, F or Cl in an O's place, lay on average 0.60 eV higher in r²SCAN than in the RPA with G₀W₀'s edge, and 0.42 higher in HSE06 (20 and 14% of G₀W₀'s gap). DD-PBE0's and HISS's differed from the RPA's by 2 and 4% of it (root mean squares).", "lab_check": "No energy or level of this defect in an amorphous film was compared with a measurement, so those and their trends with composition are unchecked. We found no sound measured energy of a peroxide of In, Ga or Zn. In crystals, the enthalpies of making Li₂O₂, SrO₂ and BaO₂ from their metals' oxides and O₂ were compared with measured ones, at 298 K and with r²SCAN's harmonic modes. HSE06's were too high by 0.29 eV for each added O (a root mean square; 49% of their size), which misses our bar of 0.2 eV, DD-PBE0's by 49%, HISS's by 41% and r²SCAN's by 27%. HSE06's changes between metals were off by 17% of the measured changes, within our bar of 50%. HSE06's gap of amorphous InGaZnO₄ is 21% under measured ones, and DD-PBE0's and HISS's are 8 to 9% over.", "cell": {"atoms": "In32 Ga16 Zn24 O96", "side_Å": 12.83, "film's_density_g/cm³": 6.04}, "site": "cell 1, site 76, an O that was chosen beside its cell's widest void", "cell's_gap_eV": {"r²SCAN": 1.17, "HSE06": 2.24, "DD-PBE0": 3.1, "HISS": 3.19, "HSE06, relaxed": 2.29}, "calculated_static_permittivity_in_the_correction": 13.1, "charges": [{"charge": "0", "starting_structures": "22, of which 4 shared their charge with a band, or had another spin on the molecule", "it_is": "a triplet O₂ molecule", "bonds": ["O–O at 1.232 Å"], "its_anions": [{"atom": "O", "its_metals_(and_how_many_O_each_has)": "Zn at 2.32 Å (4 O), Zn at 2.37 Å (4 O)", "Bader_charge_e": -0.18, "spin": 0.77}, {"atom": "O", "its_metals_(and_how_many_O_each_has)": "Zn at 2.23 Å (4 O)", "Bader_charge_e": -0.13, "spin": 0.81}], "from_the_chosen_site_Å": 2.44, "film's_change": {"furthest_move": "Zn by 0.92 Å", "move_over_0.5_Å": "2 Zn and 1 O", "bonds_broken": "2 Zn–O", "bonds_made": "2 Zn–O"}, "atoms_within_3.5_Å_xyz": "O -0.07 0.36 -0.49; O 0.07 -0.36 0.49; Zn -0.98 0.19 2.39; Zn -0.86 -1.10 -2.18; O 0.47 -2.27 -1.22; O -0.62 1.95 1.71; Zn 0.35 2.63 -0.73; O -2.47 -0.72 -1.13; O 1.90 2.19 0.40; Ga 2.24 -1.86 -0.82; Zn -2.52 1.20 -1.20; O 2.72 -1.15 0.95; Ga 2.99 0.70 0.64; O 0.28 0.09 -3.19; Zn -2.52 -1.95 0.48; O 2.98 -0.10 -1.26; O 0.83 0.01 3.20; O -1.79 -1.62 2.34; O -1.49 2.79 -1.26; Zn 2.03 0.82 -2.67; Zn 1.71 -1.60 2.57", "its_own_atoms'_wavenumbers_cm⁻¹": [1363, 290, 256, 187, 149, 102], "formation_energy_eV": {"r²SCAN": 0.89, "HSE06": 1.61, "DD-PBE0": 1.61, "HISS": 1.63, "HSE06, relaxed": 1.53}, "to_add_for_a_free_energy_eV": {"against": "0.2 bar of O₂", "100 °C": 0.65}}, {"charge": "−1", "starting_structures": "14", "it_is": "a superoxide ion", "bonds": ["O–O at 1.330 Å"], "its_anions": [{"atom": "O", "its_metals_(and_how_many_O_each_has)": "Zn at 2.10 Å (4 O), Zn at 2.17 Å (4 O)", "Bader_charge_e": -0.46, "spin": 0.4}, {"atom": "O", "its_metals_(and_how_many_O_each_has)": "Zn at 2.05 Å (4 O), Zn at 2.48 Å (4 O)", "Bader_charge_e": -0.39, "spin": 0.46}], "from_the_chosen_site_Å": 2.26, "film's_change": {"furthest_move": "Zn by 0.66 Å", "move_over_0.5_Å": "1 Zn and 2 O", "bonds_broken": "3 Zn–O", "bonds_made": "1 In–O and 1 Zn–O"}, "atoms_within_3.5_Å_xyz": "O 0.22 0.35 -0.52; O -0.22 -0.35 0.52; Zn -0.65 -0.81 -2.14; Zn -0.81 0.47 2.30; Zn 0.42 2.43 -0.69; O 0.64 -2.19 -1.30; O -2.36 -0.46 -1.19; O -0.45 2.28 1.63; Zn -2.34 -1.63 0.47; Ga 2.35 -1.57 -0.86; Zn -2.40 1.46 -1.22; O 2.83 -0.85 0.90; O 2.05 2.46 0.42; O -1.69 -1.43 2.39; O 0.49 0.31 -3.26; O 0.97 0.34 3.18; Ga 3.14 0.99 0.60; Zn 1.83 -1.27 2.52; O 3.15 0.17 -1.31; Zn -0.03 -3.45 0.05; O 0.99 -2.89 1.70", "its_own_atoms'_wavenumbers_cm⁻¹": [1124, 455, 328, 230, 170, 161], "highest_filled_Kohn–Sham_level,_where_it's_over_the_valence_edge_and_lies_at_the_defect,_from_the_conduction_edge_eV": {"r²SCAN": -0.51, "HSE06": -1.78, "DD-PBE0": -2.66, "HISS": -2.8, "HSE06, relaxed": -1.65}, "formation_energy_eV": {"r²SCAN": 0.42, "HSE06": 0.73, "DD-PBE0": 0.34, "HISS": 0.2, "HSE06, relaxed": 0.67}, "of_which_the_images'_correction_in_r²SCAN_eV": 0.09, "to_add_for_a_free_energy_eV": {"against": "0.2 bar of O₂", "100 °C": 0.7}}, {"charge": "−2", "starting_structures": "39", "it_is": "a peroxide ion", "bonds": ["O–O at 1.484 Å"], "its_anions": [{"atom": "O", "its_metals_(and_how_many_O_each_has)": "Zn at 1.98 Å (3 O), Zn at 2.09 Å (4 O)", "Bader_charge_e": -0.74}, {"atom": "O", "its_metals_(and_how_many_O_each_has)": "Zn at 1.98 Å (4 O), Zn at 2.16 Å (4 O)", "Bader_charge_e": -0.69}], "from_the_chosen_site_Å": 2.09, "film's_change": {"furthest_move": "O by 0.70 Å", "move_over_0.5_Å": "4 O and 1 Zn", "bonds_broken": "2 Zn–O", "bonds_made": "1 In–O"}, "its_own_atoms'_wavenumbers_cm⁻¹": [849, 514, 404, 302, 289, 227], "highest_filled_Kohn–Sham_level,_where_it's_over_the_valence_edge_and_lies_at_the_defect,_from_the_conduction_edge_eV": {"r²SCAN": -0.18, "HSE06": -1.31, "DD-PBE0": -2.17, "HISS": -2.25, "HSE06, relaxed": -1.23}, "formation_energy_eV": {"r²SCAN": 0.32, "HSE06": 0.48, "DD-PBE0": -0.27, "HISS": -0.44, "HSE06, relaxed": 0.4}, "of_which_the_images'_correction_in_r²SCAN_eV": 0.36, "to_add_for_a_free_energy_eV": {"against": "0.2 bar of O₂", "100 °C": 0.76}}], "between_the_charges'_forms_in_r²SCAN_Å": {"0 and −1": 0.3, "0 and −2": 0.5, "−1 and −2": 0.2}, "levels_from_the_conduction_edge_eV": {"(0/−2)": {"r²SCAN": -0.28, "HSE06": -0.57, "DD-PBE0": -0.94, "HISS": -1.04, "HSE06, relaxed": -0.56}, "(0/−1)": {"r²SCAN": -0.46, "HSE06": -0.88, "DD-PBE0": -1.27, "HISS": -1.43, "HSE06, relaxed": -0.86}, "(−1/−2)": {"r²SCAN": -0.1, "HSE06": -0.25, "DD-PBE0": -0.61, "HISS": -0.64, "HSE06, relaxed": -0.27}}, "correlation_energy_U,_the_second_electron's_level_less_the_first's_eV": {"r²SCAN": 0.36, "HSE06": 0.63, "DD-PBE0": 0.66, "HISS": 0.79, "HSE06, relaxed": 0.59}, "stablest_of_these_charges_at_the_conduction_edge,_before_any_hop": {"r²SCAN": "−2", "HSE06": "−2", "DD-PBE0": "−2", "HISS": "−2", "HSE06, relaxed": "−2"}, "those_methods_agree_on_it": true, "notes": ["At charge 0, the film doesn't go back once the defect is undone, but in r²SCAN stays 0.14 eV over where it began.", "At charge −1, the film doesn't go back once the defect is undone, but in r²SCAN stays 0.14 eV over where it began.", "At charge −2, in r²SCAN, the highest filled level lies over the conduction edge or within 0.3 eV of it, so in a larger cell the band may take its electrons."], "note_on_the_runs": "A run of rough relaxations has up to four, with the time of all and the steps of the longest.", "run_times": ["rough r²SCAN relaxations of a search, in our DFT code, 8 runs (168 to 170 atoms): 52 to 1,774 s each on 8 vCPUs (AMD EPYC, Intel Xeon).", "rough r²SCAN relaxations of a search, in our DFT code, 30 runs (168 to 170 atoms): 65 to 2,874 s each on 4 vCPUs (AMD EPYC, Intel Xeon).", "relaxations with a learned potential, and not DFT (170 atoms): 7 s on one shared H100.", "r²SCAN relaxation and single point, in our DFT code (170 atoms): 686 s on 16 vCPUs (Intel Xeon).", "single points in HSE06, DD-PBE0, HISS, with the search for lower states, in our DFT code, 3 runs (170 atoms): 53 to 232 s each on one H100.", "HSE06 relaxation and single point, in our DFT code, 3 runs (170 atoms): 25 to 98 s each on one H100.", "r²SCAN force constants by finite differences, in our DFT code, 4 runs (168 to 170 atoms): 277 to 1,243 s each on 8 vCPUs (AMD EPYC, Intel Xeon).", "r²SCAN relaxation and single point, in our DFT code, 4 runs (168 to 170 atoms): 239 to 611 s each on 8 vCPUs (AMD EPYC, Intel Xeon).", "the molecule O₂ in each method, in our DFT code (2 atoms): 291 s on 8 vCPUs (AMD EPYC).", "r²SCAN relaxation and single point, in our DFT code (168 atoms): 16 s on one H200.", "single points in HSE06, DD-PBE0, HISS, with the search for lower states, in our DFT code (168 atoms): 43 s on one H200.", "HSE06 relaxation and single point, in our DFT code (168 atoms): 34 s on one H200.", "single points in r²SCAN, HSE06, DD-PBE0, HISS, with the search for lower states, in our DFT code (168 atoms): 123 s on one H200.", "single points in HSE06, with the search for lower states, in our DFT code (168 atoms): 40 s on one H200."]}